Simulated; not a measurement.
{"material": "amorphous Ge₂₈In₁₈Se₅₄", "family": "infrared chalcogenide glasses", "design": {"base": "Se", "second": "Ge", "second_percent": 28, "third": "In", "third_percent": 18, "fourth": null, "fourth_percent": 0}, "nominal_atomic_percent": {"Ge": 28.0, "In": 18.0, "Se": 54.0}, "method": "One cell of this glass, which learned potentials quenched from the melt and DFT then relaxed. One cell's values scatter about the glass's. The melts were cooled under a load, which was chosen to bring six trial glasses near their measured densities. So fast a quench leaves more disorder than a real glass has, and the composition may really crystallise or unmix. VASP then calculated the cells in r²SCAN+rVV10 at one k-point, without spin. A cell counts as relaxed if no force is over 0.15 eV/Å. A learned potential proposes how the ions follow a strain or a field, and directions in which it slides are pinned. That can leave one cell's modulus a fifth too high. The moduli are Voigt's averages, an upper bound. Neighbours are counted within 0.4 Å of the sum of their covalent radii but not across four-membered rings, and their means are over the atoms. The mean bond length averages each kind of bond's median. The formation energy is from the elements' crystals and molecules, whose runs had their own cutoff and k-meshes, with no correction. The electrons' responses are plain r²SCAN's. The spectrum is of independent electrons on a finer mesh, with the empty bands raised by HSE06's shift. Tauc's line is fitted where α is 100,000 to 400,000 per cm. The index is at 1550 nm, from that spectrum alone. The index leaves out the defects' absorption, below the Tauc gap or under 0.25 eV in r²SCAN. A nearly gapless cell's index can be a fifth from the others'.", "check_against_measurements": {"summary": "Against measurements on chalcogenide films and glasses, this method's mean error, and its root-mean-square error in a change, were: density 3% low and 4% (32 cases, and 1 with no value); Young's modulus 14% low and 20% (32 cases); index 7% high and 11% (18 cases); dielectric constant κ 4% high and 24% (8 cases, and 2 with no value); Tauc gap 22% low and 29% (27 cases). Over amorphous materials of all sorts, they were 1% high and 2% for 50 bond lengths, and 1% high and 13% for 53 coordination numbers. Between like materials the Tauc gap did no better than predicting no change. There were too few cases to judge dielectric constant κ. No formation energy or thermal conductivity was compared.", "properties": {"density": {"bar": "met", "least_change_taken_as_resolved": "10%"}, "Young's modulus": {"bar": "missed, with an error in a change of 20%, against a bar of 13% and 44% for predicting no change", "least_change_taken_as_resolved": "22%"}, "refractive index": {"bar": "missed, with an error in a change of 11%, against a bar of 3.5% and 22% for predicting no change", "least_change_taken_as_resolved": "13%"}, "mean bond length": {"bar": "missed, with an error in a change of 2.7% among films, against a bar of 2% and 22% for predicting no change", "least_change_taken_as_resolved": "4%"}, "mean coordination number": {"bar": "missed, with an error in a change of 13% (15% among films), against a bar of 10% and 69% for predicting no change", "least_change_taken_as_resolved": "17%"}}, "failed": {"Tauc gap, between like materials": "an error in a change of 29%, against a bar of 9% and 24% for predicting no change"}}, "atoms_in_the_cell": {"Ge": 28, "In": 18, "Se": 54}, "density_g_per_cm3": 5.08, "youngs_modulus_gpa": 32.402, "mean_coordination": 3.24, "mean_bond_length_angstrom": 2.586, "formation_energy_ev_per_atom": -0.313, "static_dielectric_constant": 19.627, "refractive_index": 3.409, "tauc_gap_ev": 0.79, "bulk_modulus_gpa": 24.944, "shear_modulus_gpa": 12.622, "electronic_dielectric_constant": 10.03, "hse06_gap_between_levels_at_gamma_ev": 0.789, "failures": [], "structure_from_the_learned_potential": {"cubic_cell_side_angstrom": 13.955, "positions_angstrom": {"Ge": [[13.916, 12.152, 5.808], [5.188, 6.429, 12.316], [4.313, 8.851, 9.626], [0.282, 6.131, 3.881], [5.515, 7.803, 4.057], [13.705, 2.583, 1.221], [13.005, 11.035, 10.256], [12.435, 8.563, 1.528], [7.878, 0.394, 1.33], [13.149, 5.891, 7.497], [5.629, 8.182, 6.579], [0.987, 13.775, 4.155], [3.094, 1.099, 4.933], [9.689, 2.938, 13.001], [2.544, 1.232, 7.359], [10.97, 4.002, 9.495], [8.538, 10.815, 0.664], [9.38, 0.711, 6.49], [9.824, 3.004, 7.325], [0.218, 3.698, 6.837], [6.863, 9.319, 9.579], [13.619, 8.706, 11.678], [6.749, 8.948, 1.453], [10.795, 9.826, 13.935], [7.843, 6.797, 4.106], [7.309, 3.466, 12.342], [0.461, 13.91, 7.599], [4.05, 11.296, 13.465]], "In": [[6.563, 3.096, 4.998], [2.066, 0.11, 0.287], [5.789, 0.273, 12.556], [3.502, 3.486, 13.607], [2.804, 12.885, 10.633], [3.933, 11.82, 7.049], [2.253, 5.452, 10.604], [9.16, 13.942, 10.583], [1.273, 8.952, 7.436], [10.141, 9.861, 4.029], [10.128, 11.505, 7.587], [12.132, 12.44, 2.077], [9.041, 6.183, 6.393], [0.045, 2.342, 11.078], [9.424, 6.346, 12.12], [2.026, 6.727, 0.655], [9.574, 3.022, 3.352], [4.029, 11.41, 3.029]], "Se": [[11.11, 13.15, 5.822], [13.607, 0.846, 13.447], [12.447, 6.248, 2.314], [2.253, 2.356, 1.717], [2.325, 3.565, 8.004], [7.527, 3.9, 7.261], [9.389, 9.37, 6.378], [1.522, 12.301, 2.33], [4.766, 13.319, 4.876], [4.055, 9.445, 0.929], [7.014, 1.624, 10.671], [2.326, 6.985, 3.227], [11.045, 8.56, 11.877], [4.771, 13.052, 0.952], [7.139, 7.777, 12.251], [7.022, 7.152, 8.275], [3.273, 1.258, 12.034], [5.295, 11.733, 11.476], [13.491, 7.491, 5.742], [8.751, 4.796, 10.182], [2.585, 10.502, 9.273], [8.081, 0.992, 4.433], [4.739, 4.535, 10.941], [0.178, 13.4, 9.943], [12.177, 11.717, 13.547], [6.254, 2.22, 0.419], [10.867, 4.043, 5.358], [2.137, 10.652, 5.53], [10.553, 11.637, 10.155], [8.369, 12.942, 13.184], [7.518, 4.649, 2.958], [3.335, 7.905, 11.683], [0.479, 8.886, 0.189], [6.141, 10.482, 7.249], [9.256, 7.916, 2.496], [3.569, 7.428, 7.737], [10.127, 1.64, 1.176], [4.647, 5.785, 0.585], [0.361, 6.845, 9.365], [6.361, 10.129, 3.701], [8.098, 13.349, 8.025], [12.743, 10.061, 3.433], [12.862, 1.757, 7.214], [10.967, 1.712, 11.296], [4.224, 0.053, 8.596], [12.859, 10.06, 8.073], [12.969, 0.834, 3.104], [9.458, 12.009, 2.638], [1.129, 4.817, 12.962], [4.14, 3.152, 4.305], [1.819, 11.698, 12.8], [10.898, 4.882, 13.622], [0.524, 3.83, 4.469], [10.963, 6.396, 8.243]]}}, "structure_relaxed_by_dft": {"cubic_cell_side_angstrom": 13.983, "positions_angstrom": {"Ge": [[13.822, 12.172, 5.867], [5.257, 6.499, 12.356], [4.327, 8.902, 9.582], [0.613, 5.792, 4.047], [5.719, 8.034, 3.915], [13.749, 2.561, 1.229], [13.056, 11.09, 10.321], [12.016, 8.506, 1.464], [8.096, 0.223, 1.456], [13.206, 5.898, 7.587], [5.684, 8.299, 6.477], [0.902, 13.843, 4.184], [3.031, 1.099, 4.972], [9.612, 3.026, 13.102], [2.462, 1.173, 7.406], [10.973, 3.974, 9.527], [8.582, 10.937, 0.304], [9.371, 0.68, 6.531], [9.765, 2.993, 7.36], [0.188, 3.626, 7.164], [6.87, 9.41, 9.468], [13.616, 8.793, 11.701], [7.001, 9.039, 1.288], [10.856, 10.073, 13.767], [7.876, 6.732, 4.102], [7.239, 3.56, 12.313], [0.376, 13.878, 7.713], [4.226, 11.325, 13.446]], "In": [[6.491, 3.008, 5.07], [2.153, 0.109, 0.299], [5.735, 0.367, 12.641], [3.682, 3.534, 13.871], [2.818, 12.923, 10.725], [3.879, 11.879, 6.984], [2.401, 5.545, 10.627], [9.15, 0.142, 10.557], [1.236, 8.954, 7.484], [9.694, 9.874, 3.876], [10.2, 11.485, 7.574], [12.567, 12.459, 1.887], [9.018, 6.218, 6.45], [0.058, 2.401, 11.166], [9.508, 6.506, 12.133], [1.023, 6.49, 0.884], [9.5, 3.035, 3.4], [3.936, 10.991, 3.152]], "Se": [[11.037, 13.169, 5.745], [13.699, 0.803, 13.472], [12.953, 5.709, 2.395], [2.275, 2.344, 1.811], [2.311, 3.445, 8.258], [7.486, 3.873, 7.325], [9.487, 9.318, 6.398], [1.368, 12.407, 2.301], [4.707, 13.406, 4.894], [4.588, 9.309, 0.546], [6.962, 1.716, 10.667], [2.563, 6.586, 3.033], [11.032, 8.691, 11.697], [4.758, 13.093, 0.96], [7.192, 7.883, 12.104], [6.981, 7.191, 8.237], [3.239, 1.347, 12.025], [5.325, 11.874, 11.383], [13.654, 7.333, 5.715], [8.791, 4.878, 10.252], [2.587, 10.54, 9.267], [8.042, 0.931, 4.465], [4.888, 4.629, 10.917], [0.174, 13.401, 10.084], [12.144, 12.039, 13.325], [6.17, 2.386, 0.387], [10.83, 4.024, 5.403], [1.948, 10.702, 5.59], [10.658, 11.847, 10.134], [8.256, 13.151, 13.085], [7.39, 4.589, 3.021], [3.386, 7.949, 11.627], [0.249, 8.929, 0.212], [6.153, 10.589, 7.171], [9.64, 7.487, 2.689], [3.595, 7.502, 7.648], [10.181, 1.723, 1.199], [4.791, 5.87, 0.561], [0.377, 6.868, 9.46], [6.904, 10.21, 3.594], [8.09, 13.345, 8.087], [12.391, 10.173, 3.315], [12.799, 1.722, 7.58], [10.966, 1.83, 11.414], [4.158, 0.032, 8.624], [12.873, 10.137, 8.088], [12.904, 0.885, 3.154], [9.565, 12.159, 2.246], [1.292, 4.7, 12.925], [4.019, 3.245, 4.601], [1.93, 11.613, 12.877], [10.725, 5.004, 13.838], [0.533, 3.538, 4.835], [10.999, 6.393, 8.295]]}}, "run_times": ["melt and quench on a learned NEP in LAMMPS, and an anneal on PET-MAD-S 1.6, 6 runs (100 atoms): 767 to 1,012 s each on 4 vCPUs (Intel Xeon).", "r²SCAN+rVV10 relaxation in VASP, 5 runs (100 atoms): 651 to 1,509 s each on 16 vCPUs (AMD EPYC, Intel Xeon).", "r²SCAN response to a field in VASP, 3 runs (100 atoms): 1,504 to 3,236 s each on 16 vCPUs (AMD EPYC, Intel Xeon).", "r²SCAN+rVV10 force constants in VASP, 3 runs (100 atoms): 510 to 587 s each on 16 vCPUs (AMD EPYC, Intel Xeon).", "r²SCAN+rVV10 elastic constants in VASP, 5 runs (100 atoms): 813 to 1,467 s each on 16 vCPUs (AMD EPYC).", "HSE06 levels in VASP, 3 runs (100 atoms): 133 to 187 s each on 16 vCPUs (AMD EPYC, Intel Xeon).", "r²SCAN optical spectrum in VASP, 3 runs (100 atoms): 503 to 761 s each on 16 vCPUs (AMD EPYC)."]}